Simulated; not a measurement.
{"formula": "ScRuPdZn", "space_group": "Pmmm", "property": "electric field gradients and quadrupole couplings", "method": {"name": "r²SCAN", "program": "our DFT code", "known_error": "In our tests on 74 crystals, 83 quadrupole couplings of various elements lay typically 10% from the measured ones, and within 25% four times in five, though small ones can be far off."}, "notes": ["The gradients are for atoms at rest. Vzz is the tensor's principal value of largest size. A coupling is the size of eQVzz/h, for the isotope's tabulated quadrupole moment Q (Stone, IAEA, INDC(NDS)-0833, 2021).", "The gradient at Pd is what is left of large parts that cancel. In our repeats of gradients over 0.3 × 10²¹ V/m² that passed our other checks, our DFT code's and VASP's sizes differed by over a quarter at 3 of 36 sites of Pd and 12 of 55 of Pt."], "caution": "Some of these results are doubtful; see the notes after them.", "structure": {"cell": {"a": 3.305, "b": 4.208, "c": 4.318}, "sites": [["Sc", "1a", 0, 0, 0], ["Ru", "1f", 0.5, 0.5, 0], ["Pd", "1d", 0.5, 0, 0.5], ["Zn", "1g", 0, 0.5, 0.5]], "relaxed_in": "r²SCAN", "starting_structure": "a calculated one from the Alexandria database"}, "values": {"sites": {"Sc": {"Vzz_1e21_V_per_m2": 1.53, "asymmetry": 0.75, "Vzz_axis": "along c", "isotope": "45Sc", "quadrupole_coupling_size_MHz": 8.16, "highest_NQR_line_MHz": 1.64}, "Ru": {"Vzz_1e21_V_per_m2": 5.91, "asymmetry": 0.91, "isotope": "101Ru", "quadrupole_coupling_size_MHz": 65.7, "highest_NQR_line_MHz": 17.6}, "Pd": {"Vzz_1e21_V_per_m2": -8.56, "asymmetry": 0.63, "isotope": "105Pd", "quadrupole_coupling_size_MHz": 137, "highest_NQR_line_MHz": 38.4}, "Zn": {"Vzz_1e21_V_per_m2": -2.51, "asymmetry": 0.95, "isotope": "67Zn", "quadrupole_coupling_size_MHz": 7.4, "highest_NQR_line_MHz": 1.97}}}, "ground_state": {"method": "r²SCAN", "program": "our DFT code", "energy_above_hull_meV_per_atom": 6, "magnetic_order": "none"}, "notes_on_the_results": {"notes": ["At Ru, Pd and Zn, a coarser mesh of k-points may change the gradient by up to a quarter, or by 0.04 × 10²¹ V/m² where it is small.", "Where the asymmetry is near 1, Vzz's sign and axis say little."]}, "run_times": {"this_property": ["Our DFT code, r²SCAN single point with electric field gradients, 2 runs (4 atoms): 14 s (6,552 k-points) and 25 s (16,416 k-points) on 16 vCPUs (AMD EPYC)."]}}